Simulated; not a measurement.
{"formula": "Sc6Ru7Ga16", "space_group": "Fm-3m", "property": "orbital make-up of the electronic states", "method": {"name": "r²SCAN, with Löwdin's projections of the states", "program": "our DFT code", "known_error": "In our tests on 61 crystals, our DFT code and VASP agreed within 0.05 eV on a centre and 1 point on a share nine times in ten, but another choice of orbitals often changes a share by 10 to 60% of itself, and typically moves a centre by 0.1 eV, or by 0.3 for an early metal's d and 0.7 for a metal's p."}, "notes": ["Our DFT code projects the states on free atoms' orbitals, made orthogonal by Löwdin's method, and our own script averages over energy, so counts and shares are approximate.", "A shell's centre is the mean energy of the middle 80% of its filled states, over all its element's atoms, and its marks are the means around their 10% and 90% points. Its count includes its share of the bonds, so a formally empty shell has one too.", "Energies are from the Fermi level, and states are counted down to −12 eV, or −17 for Sc 3d, Ga 4s and Ga 4p. A shell may have gaps between its marks, so its centre is a mean and needn't be a level. Weight in a distant band can pull a mark far out, and the centre too.", "Densities of states are of both spins, and are converged to about 5%, except beside narrow peaks and in dips. Those at the Fermi level are averaged over about 0.1 eV, so beside a steep edge they take in its tail.", "The rest of the states lies in shells that aren't named, such as most elements' outer s, or in no orbital, as between the atoms. Most metals' empty p shells aren't projected on, so their neighbours' counts and shares take in part of that weight.", "The d shell of Sc is wide enough to take in part of the neighbours' states, so its weight in the filled states and at the Fermi level can be too high."], "structure": {"cell": {"a": 12.328}, "sites": [["Sc", "24e", 0.2741, 0, 0], ["Ru", "4a", 0, 0, 0], ["Ru", "24d", 0, 0.25, 0.25], ["Ga", "32f", 0.125, 0.125, 0.125], ["Ga", "32f", 0.3455, 0.3455, 0.3455]], "relaxed_in": "r²SCAN", "starting_structure": "a calculated one from the Materials Project"}, "values": {"filled_shells": {"Sc 3d": {"electrons_per_atom": 1.9, "centre_eV": -2.01, "lower_mark_eV": -6.1, "upper_mark_eV": -0.3}, "Ru 4d": {"electrons_per_atom": 7.5, "centre_eV": -2.26, "lower_mark_eV": -4.8, "upper_mark_eV": -0.7}, "Ga 4s": {"electrons_per_atom": 1.0, "centre_eV": -7.06, "lower_mark_eV": -9.7, "upper_mark_eV": -3.6}, "Ga 4p": {"electrons_per_atom": 2.1, "centre_eV": -3.5, "lower_mark_eV": -7.9, "upper_mark_eV": -0.7}}, "states_at_the_fermi_level_per_eV_per_atom": 0.47, "mean_states_per_eV_per_atom_in_ranges_from_the_fermi_level": {"−1.5 to 0 eV": 0.67, "−0.3 to 0 eV": 0.57, "0 to 0.3 eV": 0.51, "0 to 1.5 eV": 0.47}, "shares_at_the_fermi_level_percent": {"Ru 4d": 36, "Sc 3d": 28, "Ga 4p": 25, "Ga 4s": 6, "the rest": 4}, "states_at_the_fermi_level_per_eV_per_atom_of_its_element": {"Sc 3d": 0.63, "Ru 4d": 0.71, "Ga 4s": 0.054, "Ga 4p": 0.22}}, "ground_state": {"method": "r²SCAN", "program": "our DFT code", "energy_above_hull_meV_per_atom": 46, "magnetic_order": "none"}, "notes_on_the_results": {"notes": ["Within 1.5 eV of the Fermi level the density of states, per eV and atom and averaged over about 0.1 eV, is highest (1.07) at +1.00 eV. It stays above half of that from +0.88 to +1.13 eV. Within 1.5 eV of the Fermi level it is lowest (0.30) at +1.30 eV."]}, "run_times": {"this_property": ["Our DFT code, r²SCAN single point with density of states (29 atoms, 5×5×5 k-mesh, 9×9×9 k-mesh for the density of states): 44 s on 16 vCPUs (AMD EPYC)."]}}